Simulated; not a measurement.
{"formula": "PtTe2F", "space_group": "C2/m", "property": "one free layer's structure and bands, and the energy to peel it off the crystal", "method": {"name": "r²SCAN+rVV10, with HSE06 for the gap that is marked so", "program": "dft", "known_error": "In our tests its exfoliation energies lay within the wide scatter of measurements for three crystals and 35% under the one measurement for a fourth, the gaps of 11 monolayers were on average a fifth narrower than tunnelling spectra give on a substrate (which itself narrows them), and the ionisation energies of three dichalcogenides were within 0.15 eV of the usual values on a substrate, so that with the narrow gaps their affinities came out 0.4 to 0.6 eV too large, while wide-gap BN's ionisation energy was 1.5 eV too small. Those tests were all without HSE06."}, "notes": ["X lies along the layer's a, and Y along its b.", "The layer's other figures leave out spin–orbit coupling.", "The shortest contact between the crystal's layers is Te–F.", "The layer was relaxed with about 14 Å of vacuum between its images, keeping its symmetry, and wasn't tested for distortions or unstable vibrations. Its cell is converged to about 0.3% by its stress, with any steps made between relaxations in fixed cells.", "The space group and the ground state are the bulk crystal's, as are the sizes of the errors in the later notes, though their warnings about the method hold for the layer too.", "The remaining notes are on the crystal's structure and ground state.", "The ground state's two gaps alone don't show whether spin–orbit coupling has inverted the bands.", "Without spin–orbit coupling, a narrow gap in r²SCAN+rVV10 of a compound of Sb, Te, Hg or Tl can be too wide as well as too narrow.", "With spin–orbit coupling a gap in r²SCAN+rVV10 is usually too narrow, unless the bands are inverted, so it needn't be nearer the real one than the gap without."], "caution": "Some of these results are doubtful; see the notes after them.", "structure": {"free_layer": {"layer_group_in_its_standard_setting": "p2/m11", "cell": {"a": 3.928, "b": 7.205, "gamma": 90.0}, "columns": ["element", "x", "y", "height_Å"], "atoms": [["Pt", 0.0, 0.0, 0.0], ["Pt", 0.5, 0.5, 0.0], ["Te", 0.5, 0.8583, -1.475], ["Te", 0.0, 0.3314, -1.273], ["Te", 0.0, 0.6686, 1.273], ["Te", 0.5, 0.1417, 1.475], ["F", 0.5, 0.058, -2.828], ["F", 0.5, 0.942, 2.828]], "relaxed_in": "r²SCAN+rVV10"}, "bulk_crystal": {"cell": {"a": 13.099, "b": 3.953, "c": 7.164, "beta": 103.14}, "sites": [["Pt", "2a", 0, 0, 0], ["Pt", "2d", 0, 0.5, 0.5], ["Te", "4i", 0.1018, 0, 0.3736], ["Te", "4i", 0.3902, 0, 0.1065], ["F", "4i", 0.2744, 0, 0.8606]], "relaxed_in": "r²SCAN+rVV10", "starting_structure": "a calculated one from the Alexandria database"}}, "values": {"exfoliation_energy_meV_per_Å2": 30.4, "exfoliation_energy_meV_per_atom": 108, "layer_band_gap_eV": 0.7, "layer_gap_is_direct": false, "layer_least_direct_gap_eV": 1.1, "layer_valence_top_at": "Γ", "layer_conduction_bottom_at": "Y", "layer_band_gap_hse06_eV": 0.95, "layer_band_gap_with_spin_orbit_eV": 0.51, "layer_ionisation_energy_eV": 5.88, "layer_electron_affinity_eV": 5.18, "layer_magnetic_order": "none", "layer_thickness_between_outermost_nuclei_Å": 5.66, "layer_strain_when_freed_percent": {"least": -0.6, "greatest": 0.6}, "layer_spacing_in_the_crystal_Å": 6.38, "shortest_contact_between_layers_Å": 2.97}, "ground_state": {"method": "r²SCAN+rVV10", "program": "dft", "energy_above_hull_meV_per_atom": 94, "magnetic_order": "none"}, "notes_on_the_results": {"notes": ["Where the edges lie is less sure than the gap, since other valleys may come close.", "In HSE06, by the DFT code, at the same positions and without spin–orbit coupling, the layer's gap is 0.95 eV, indirect by 0.47 eV. The crystal's gap in HSE06 is 0.63 eV.", "In the DFT code's r²SCAN+rVV10, the layer's gap is 0.51 eV with spin–orbit coupling and 0.70 eV without."]}, "run_times": {"this_property": ["r²SCAN+rVV10 single point, 12 runs (8 atoms): from 14 s (20 k-points, cell with vacuum) to 30 s (240 k-points) on 4 vCPUs (AMD EPYC), summing to 5.0 min.", "r²SCAN+rVV10 single point (8 atoms, 240 k-points): 8 s on 16 vCPUs (AMD EPYC).", "r²SCAN+rVV10 relaxation in a fixed cell, 4 runs (8 atoms, 40 k-points, cell with vacuum): from 12 s (7 steps) to 14 s (6 steps) on 16 vCPUs (AMD EPYC), summing to 53 s.", "r²SCAN+rVV10 single point with band energies, 6 runs (8 atoms, 40 k-points, cell with vacuum): from 10 s (bands at 47 k-points) to 16 s (bands at 77 k-points) on 16 vCPUs (AMD EPYC), summing to 79 s.", "HSE06 single point with band energies (8 atoms, 30 k-points, bands at 6 k-points): 34 s on 32 vCPUs (AMD EPYC).", "HSE06 single point with band energies (8 atoms, 80 k-points, bands at 4 k-points): 21 s on 16 vCPUs (AMD EPYC).", "HSE06 single point (8 atoms, 30 k-points): 24 s on 32 vCPUs (AMD EPYC).", "HSE06 single point (8 atoms, 80 k-points): 17 s on 16 vCPUs (AMD EPYC).", "r²SCAN+rVV10+SOC single point with band energies, 2 runs (8 atoms, 20 k-points, cell with vacuum): 15 s (bands at 14 k-points) and 15 s (with a search for the band edges over many further k-points) on 16 vCPUs (AMD EPYC).", "Together these used 1.8 vCPU-hours."]}}